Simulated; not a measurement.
{"title": "Selective deposition: MoO₂Cl₂ [dichlorodioxomolybdenum] on a layer of the inhibitor SiMe₃(NHSiMe₃) [hexamethyldisilazane] on bare Mo(110)", "layer": {"each_molecule_binds_by": "SiMe₃(NHSiMe₃) → SiC₃H₁₀N* + SiC₃H₉*", "molecules_in_the_full_cell": 2, "molecules_per_nm2": 1.3, "note": "The layer is taken as given here, whether or not it would form and last at a process's temperature."}, "notation": "A star marks what is bound to the surface, and an inhibitor's group is written as its formula in square brackets.", "series": [{"series": "Selective deposition: MoO₂Cl₂ [dichlorodioxomolybdenum] on a layer of SiMe₃(NHSiMe₃) [hexamethyldisilazane] on each surface", "what_changes": "the surface"}, {"series": "Selective deposition: each precursor on a layer of SiMe₃(NHSiMe₃) [hexamethyldisilazane] on bare Mo(110)", "what_changes": "the precursor"}, {"series": "Selective deposition: MoO₂Cl₂ [dichlorodioxomolybdenum] on a layer of each inhibitor on bare Mo(110)", "what_changes": "the inhibitor"}], "method": {"slab": "The slab was cut from the bulk crystal, with 4 atomic layers. The lowest 2 are held at the bulk's places. Its pattern was then repeated in a wider cell. Learned potentials proposed the layer's packing. For this record DFT relaxed all but the 44 held atoms of the slab's 144 (Mo₈₈Si₄C₁₂H₃₈N₂), in a periodic cell of 12.96 by 13.34 Å at 117° (1.54 nm²) that is 27.5 Å high. Those atoms and that height are the full layer's.", "dft": "Plane-wave PAW DFT, with a cutoff of 540 eV (around which the plane waves fade out), a 2×2 mesh of k-points shifted from Γ by 0.5 and 0.5 of a step, Gaussian smearing of 0.2 eV and a dipole correction. Each gas is one molecule in a box, at the same cutoff. Structures were converged on r²SCAN+rVV10's own forces, to 0.05 eV/Å, or at worst 0.1, unless a doubt says otherwise, by our optimiser, in which a learned potential only chooses the next point. Each energy is then a single point with a search for lower electronic states, magnetic ones included. The values in optB88-vdW and rev-vdW-DF2 are such single points on r²SCAN+rVV10's structures, and not those methods' own minima or saddles.", "search": "The structures were proposed by the potential PET-MAD (PET-MAD-S 1.6, learned from r²SCAN without spin), with D3(BJ) added. For binding, the whole precursor was dropped on the layer from up to 32 starts, and the lowest were briefly annealed with the layer. A reaction's own start counts as bound too, unless the potential's way in to it has a hump that would hinder it. A lower start behind such a hump is noted, or listed as a reaction if it binds by over 1.8 eV. Each search's energies count from the lowest, in DFT, of a few forms of the layer alone, among them any lower one that it had itself made. These reactions were searched, unless a note says otherwise: the sort that is fastest on the clean face and up to two others, at the roomiest places that the layer leaves, and the likeliest of a few sorts of attack on the inhibitor. For each, the precursor was lowered into the layer from up to 32 starts, held with its bonds half made, and annealed. The lowest structures were climbed to saddles, or scanned along those bonds. Where the top was low, the precursor was also drawn back out by stages, to look for a higher point on its way in. DFT then converged the best path's top and its products, but didn't follow the path between them. A saddle has a negative curvature in DFT along the reacting bonds, and may have soft unstable motions besides. Where none was reached, the top is a structure that springs held, without the springs' energy, which can lie above or below the true saddle. Where the way in has a top too, the values are for the one whose free energy at 500 K is estimated to be higher, and each rate takes whichever is higher by its own method and temperature. A second learned potential also annealed some of the best structures, and its structure is used where DFT found that clearly lower. A lower pose or path, or another reaction altogether, may exist.", "states": "All of these are r²SCAN+rVV10's, unless a key names another method. An atom's number is its place in the cell, and a bonded neighbour is any atom within about 1.3 times the sum of the covalent radii, which at a saddle can be a mere contact. Energies count from the surface before the step, with any arriving gas far away. The dipole is the whole cell's, and is positive where its positive end is on top. The room above a site is the mean distance to the inhibitors' nearest heavy atom from points 1.5, 3 and 4.5 Å above it, each counted up to 6 Å. Positions are those of the precursor and the atoms that hold it, with the vacuum along +z.", "rates": "Rates are by transition-state theory, from each named method's energies on r²SCAN+rVV10's structures, with a value for each temperature. The spread is the range of the methods' logarithms. rev-vdW-DF2 and optB88-vdW are close kin, so their agreement shows little. Gases are ideal, with their translation, rigid rotation, symmetry number and spin. Vibrations from the clean face are r²SCAN+rVV10's harmonic ones for the same sort of state without the inhibitor, so they leave out any entropy that crowding takes. Estimated vibrations come from a rule of ours, which turns a gas's rigid motions into soft vibrations and is fitted to calculated ones, so their prefactors are only typical ones. On 919 calculated states, most of them outside that fit, it misses the free energy's thermal part by 12% on average (about 13-fold in a rate at 280 °C), and by far more with bulky ligands, so it's shifted to match a like calculated state where there is one. Every site is taken to cover 0.2 nm², to match the calculated one, to ignore its neighbours and to trap each molecule that strikes it while it's empty. Desorption follows from that by detailed balance. “At once” marks a constant over kT/h, about 10¹³ s⁻¹, where this theory fails and no spread is given. A reaction's rate is how fast an unreacted site is converted for good, if that were its only reaction. A product can fall back until its by-product leaves, or until a further step uses it up, which is assumed to take a second. Only the time that a site spends unreacted is counted, so a rate can exceed that step's. A reaction with no barrier, whose product lies below the bound molecule, is taken straight from the gas, with no wait as that molecule, so its rate is an upper limit. The rate includes the wait for a molecule, so it can't exceed the collisions, and methods that all reach that limit may still differ on the barrier. Tunnelling, other conformers and a weakly bound molecule's free gliding are left out, so the spread isn't the whole error. These are single steps on an ideal face, and not rates of growth."}, "known_errors": ["This method's transition states missed our check against measurements: r²SCAN+rVV10 put 18 of 19, mostly of small molecules on silicon and metals, lower against the gas than experiments do, and was off by 0.38 eV on average (76% of their mean size, or 3.7 decades in a rate at 250 °C), and rev-vdW-DF2 by 0.30 eV (59%). A second check judged r²SCAN+rVV10's mean errors by pass marks that we fixed beforehand. Its measurements are mostly of small molecules, and its desorptions mostly of weakly bound ones, near 200 K. The 55 free-energy barriers to desorption from metals were 22% off, mostly too high, which passes, but is no better than guessing one value for all (rev-vdW-DF2 was 30% off, mostly too low, and misses). Without Au and Ag r²SCAN+rVV10's error is 32%, which would miss. The 31 on bare oxides and graphite were 18% off, which passes (rev-vdW-DF2 was 29% off, and misses). The 20 prefactors of desorption were 1.5 decades off, mostly too high, which only just passes, but is no better than guessing one value for all. The 16 free-energy barriers to a first reaction on metals were 26% off, mostly too low, which misses (rev-vdW-DF2 was 26% off, mostly too low, and misses). The 14 free-energy barriers to a layer's decomposition on metals were 51% off, mostly too high, which misses, and is no better than guessing one value for all (rev-vdW-DF2 was 50% off, and misses). The worst was four times too high, in a perfect layer that left its fragments no free site, and 3 more layers gave no value. The 10 chances that a precursor reacts at a collision were 4.2 decades off, too high in 8, which misses, and is no better than guessing one value for all (rev-vdW-DF2 was 4.0 decades off, too high in 8, and misses). About half of those references are our estimates from the dose that saturates a face, whereas the calculation is for its best site. The 12 chances that H₂ or CH₄ reacts at a collision with a metal were 1.6 decades off, too high in 12, which passes (rev-vdW-DF2 was 1.0 decades off, too high in 10, and passes). The 43 full layers' densities were 27% off, which misses. On metals the outcome was right for 42 of 43 molecules that react on heating, and 18 of 27 that leave whole, which misses. Another 5 of its slowest cases hadn't ended. No rate was checked for a precursor of Mo, Ru or Hf, on a native oxide, or for any precursor on a layer.", "The layer is one packing in a small periodic cell, on an ideal slab, and a missing molecule repeats in every cell. A real layer has a range of gaps, and boundaries and dirt, and can spread aside to make room. A co-reactant can also change it, as by hydrolysing a silane's remaining ligands. So these numbers don't say whether a real film grows. No barrier in a layer has been checked against a measurement.", "Forty cases on layers were searched again, from another seed and with twice the effort. In r²SCAN+rVV10, 76 bound states moved by 0.06 eV on average (5% of the binding), and three were lower by 0.2 to 0.9 eV. 126 reactions' tops moved by 0.15 eV (13% of their mean distance from the gas's level): 12 were lower by 0.2 to 1.3 eV, and 14 higher by 0.2 to 1.0. So the fastest rate at 250 °C moved over a hundredfold on 17 of 75 faces. Both searches share their potentials and their rules for sites, and can miss the same path.", "Outside the rates, energies are electronic ones, extrapolated to no smearing, with no zero-point, thermal or entropy terms and no spin–orbit coupling. They hold for this slab and coverage, and the slab's size wasn't varied for this case.", "These are calculated steps on ideal slabs, and no forecast of whether or where a film grows, even where the methods agree. A rule that we built on such steps called 22 of 50 published cases of selective deposition rightly (44%), where always saying “no selectivity” gets 25."], "on_the_full_layer": {"the_layer_alone": {"room_above_the_roomiest_site_Å": 3.0, "work_function_eV": 3.41, "dipole_e_Å": 1.24}, "binding": {"doubts": ["Some of these results are doubtful; see the notes after them."], "value": {"quantity": "adsorption energy of the whole precursor, which is negative where it binds", "eV": {"r²SCAN+rVV10": -0.61, "optB88-vdW": -0.67, "rev-vdW-DF2": -0.52}, "agreement": "The slab's 3 methods with dispersion agree on the sign, and span 0.15 eV, or 25% of r²SCAN+rVV10's value."}, "held_by": "the charge that it has traded with the surface, with no bond or hydrogen bond, going by distances", "shortest_distances_Å": {"its Mo to an inhibitor's H": 3.11}, "height_of_its_Mo_above_the_undisturbed_layer's_highest_heavy_atom_Å": 1.7, "bader_charge_of_the_bound_molecule_e": -0.43, "notes_on_the_results": {"doubts": ["The bound precursor is partly or wholly an ion, with no bond to the face or the layer. Such ions repel, so this binding holds only for about one to a cell, and doesn't show that they would fill the sites. No hybrid checked that transfer of charge, which semilocal functionals tend to overstate."]}}, "reactions": [{"sort": "scission of its Mo–Cl bond", "equation": "MoO₂Cl₂ → MoO₂Cl* + Cl*", "outcome": "DFT converged a saddle. That top lies below the bound precursor, so no barrier from there was found.", "doubts": ["Some of these results are doubtful; see the notes after them."], "values": [{"quantity": "energy of the saddle, from the layer and the gas apart", "eV": {"r²SCAN+rVV10": -4.04, "optB88-vdW": -3.42, "rev-vdW-DF2": -3.41}, "agreement": "The slab's 3 methods with dispersion agree on the sign, and span 0.63 eV, or 16% of r²SCAN+rVV10's value."}, {"quantity": "reaction energy with all the products on the surface, from the layer and the gas apart", "eV": {"r²SCAN+rVV10": -4.35, "optB88-vdW": -3.67, "rev-vdW-DF2": -3.72}, "agreement": "The slab's 3 methods with dispersion agree on the sign, and span 0.68 eV, or 16% of r²SCAN+rVV10's value."}], "states": [{"state": "the reaction's top", "energy_eV": -4.04, "lengths_Å": {"Mo145–Cl149": 2.52, "Mo145–Mo70": 2.73, "Cl149–Mo69": 2.98}, "height_of_its_Mo_above_the_undisturbed_layer's_highest_heavy_atom_Å": -2.5, "bonded_neighbours_Å": {"Mo69": "N93 2.20, 10 Mo at 2.68 to 3.23, Cl149 2.98", "Mo70": "Cl149 2.46, 11 Mo at 2.70 to 3.20", "Mo145": "O146 1.84, O147 2.08, Cl148 2.35, Cl149 2.52, Mo80 2.53, Mo70 2.73, Mo74 2.81, Mo85 3.32", "Cl149": "Mo70 2.46, Mo145 2.52, Mo69 2.98"}, "bader_charges_e": {"Mo69": 0.32, "Mo70": 0.26, "Mo145": 1.37, "Cl149": -0.62}, "work_function_eV": 3.74, "dipole_e_Å": 0.93}, {"state": "the products on the surface", "energy_eV": -4.35, "lengths_Å": {"Mo145–Cl149": 3.8, "Mo145–Mo70": 2.93, "Cl149–Mo69": 2.49}, "height_of_its_Mo_above_the_undisturbed_layer's_highest_heavy_atom_Å": -2.5, "bonded_neighbours_Å": {"Mo69": "N93 2.21, Cl149 2.49, 10 Mo at 2.70 to 3.23", "Mo70": "Cl149 2.45, 11 Mo at 2.63 to 3.20", "Mo145": "O146 1.86, O147 1.99, Cl148 2.34, Mo80 2.57, Mo74 2.62, Mo70 2.93, Mo85 3.03", "Cl149": "Mo70 2.45, Mo69 2.49, Mo67 2.52"}, "bader_charges_e": {"Mo69": 0.38, "Mo70": 0.27, "Mo145": 1.25, "Cl149": -0.63}, "work_function_eV": 3.62, "dipole_e_Å": 1.04}], "positions_Å": {"the reaction's top": "Mo69 3.74 8.66 12.74; Mo70 3.44 5.95 12.70; Mo74 0.71 5.48 12.66; Mo80 3.09 3.27 12.59; Mo81 2.65 0.58 12.67; Mo85 0.39 2.62 12.73; Mo145 2.35 4.45 14.70; O146 0.69 5.23 14.64; O147 1.97 2.47 14.15; Cl148 3.62 3.90 16.60; Cl149 3.27 6.77 15.01"}, "notes_on_the_results": {"doubts": ["Its saddle wasn't followed down to the reactants and the products.", "The search moved inhibitors by up to 2.3 Å across the face, and the energies include that. No barrier to those moves was calculated, so the layer may block more than this shows."]}}, {"sort": "the reaction of a pose as DFT relaxed it", "equation": "MoO₂Cl₂ → its products* (Mo–Cl parted)", "outcome": "A pose that the learned potential had reached from the gas, with springs keeping the precursor whole, reacted as DFT relaxed it. No barrier before that pose was searched for.", "doubts": ["Some of these results are doubtful; see the notes after them."], "values": [{"quantity": "reaction energy with all the products on the surface, from the layer and the gas apart", "eV": {"r²SCAN+rVV10": -4.26, "optB88-vdW": -3.54, "rev-vdW-DF2": -3.6}, "agreement": "The slab's 3 methods with dispersion agree on the sign, and span 0.72 eV, or 17% of r²SCAN+rVV10's value."}], "states": [{"state": "the products on the surface", "energy_eV": -4.26, "height_of_its_Mo_above_the_undisturbed_layer's_highest_heavy_atom_Å": -2.5, "bonded_neighbours_Å": {"Mo145": "O146 1.85, O147 1.99, Cl148 2.33, Mo80 2.54, Mo74 2.72, Mo70 2.83, Mo85 3.12"}, "bader_charges_e": {"Mo145": 1.28}, "work_function_eV": 3.63, "dipole_e_Å": 1.03}], "notes_on_the_results": {"doubts": ["The search moved inhibitors by up to 2.2 Å across the face, and the energies include that. No barrier to those moves was calculated, so the layer may block more than this shows."]}}], "not_searched": ["No further reaction was searched, since in the learned potential the precursor reacts freely with the face itself."], "rates": {"celsius": [250, 400, 550], "gas_pressure_Pa": 10, "log10_collisions_with_a_site_per_second": [4.2, 4.2, 4.1], "the_whole_molecule": {"vibrations": "estimated", "entropy_of_adsorption_J_per_mol_K_at_400_C_and_1_bar": -163, "desorption": {"log10_prefactor_per_second_at_400_C": 16.4, "arrhenius_activation_energy_eV_at_400_C": {"r²SCAN+rVV10": 0.46, "optB88-vdW": 0.52}, "log10_rate_constant_per_second": {"r²SCAN+rVV10": [11.9, 13.0, "at once"], "rev-vdW-DF2": [12.8, "at once", "at once"], "optB88-vdW": [11.4, 12.5, 13.2], "spread": [1.4, null, null]}}, "log10_share_of_sites_taken_if_it_did_not_react": {"r²SCAN+rVV10": [-7.7, -8.8, -9.5], "rev-vdW-DF2": [-8.6, -9.5, -10.0], "optB88-vdW": [-7.2, -8.4, -9.1], "spread": [1.4, 1.1, 0.9]}}, "reactions": [{"equation": "MoO₂Cl₂ → MoO₂Cl* + Cl*", "vibrations": "from the clean face and estimated", "over_its_transition_state_from_the_bound_molecule": {"log10_rate_constant_per_second": {"r²SCAN+rVV10": ["at once", "at once", "at once"], "rev-vdW-DF2": ["at once", "at once", "at once"], "optB88-vdW": ["at once", "at once", "at once"]}}, "log10_reverse_rate_constant_per_second": {"r²SCAN+rVV10": [9.7, 10.5, 11.0], "rev-vdW-DF2": [9.7, 10.4, 11.0], "optB88-vdW": [10.3, 10.9, 11.4], "spread": [0.6, 0.5, 0.4]}, "log10_chance_that_a_colliding_molecule_reacts_before_it_leaves": {"r²SCAN+rVV10": [0.0, 0.0, 0.0], "rev-vdW-DF2": [0.0, 0.0, 0.0], "optB88-vdW": [0.0, 0.0, 0.0], "spread": [0.0, 0.0, 0.0]}, "log10_rate_per_site_per_second_if_it_were_the_only_reaction": {"r²SCAN+rVV10": [4.2, 4.2, 4.1], "rev-vdW-DF2": [4.2, 4.2, 4.1], "optB88-vdW": [4.2, 4.2, 4.1], "spread": [0.0, 0.0, 0.0]}}, {"equation": "MoO₂Cl₂ → its products* (Mo–Cl parted)", "note": "No barrier was found on the path to its product, so its rate is an upper limit.", "vibrations": "estimated", "log10_rate_per_site_per_second_if_it_were_the_only_reaction": {"r²SCAN+rVV10": [4.2, 4.2, 4.1], "rev-vdW-DF2": [4.2, 4.2, 4.1], "optB88-vdW": [4.2, 4.2, 4.1], "spread": [0.0, 0.0, 0.0]}}]}}, "on_the_layer_with_one_molecule_missing": {"the_layer_alone": {"room_above_the_roomiest_site_Å": 5.2, "work_function_eV": 3.83, "dipole_e_Å": 0.89}, "binding": {"notes_on_the_results": {"doubts": ["No sound bound state of the whole precursor was found, but a pose reacted as DFT relaxed it."]}}, "reactions": [{"sort": "scission of its Mo–Cl bond", "equation": "MoO₂Cl₂ → MoO₂Cl* + Cl*", "outcome": "The learned potential found no barrier to the change of bonds, and DFT didn't test that.", "values": [{"quantity": "reaction energy with all the products on the surface, from the layer and the gas apart", "eV": {"r²SCAN+rVV10": -5.55, "optB88-vdW": -5.09, "rev-vdW-DF2": -5.09}, "agreement": "The slab's 3 methods with dispersion agree on the sign, and span 0.46 eV, or 8% of r²SCAN+rVV10's value."}], "states": [{"state": "the products on the surface", "energy_eV": -5.55, "lengths_Å": {"Mo117–Cl120": 3.5, "Cl120–Mo85": 2.7}, "height_of_its_Mo_above_the_undisturbed_layer's_highest_heavy_atom_Å": -2.7, "bonded_neighbours_Å": {"Mo85": "11 Mo at 2.56 to 3.22, Cl120 2.70", "Mo117": "O118 1.86, O119 2.14, Mo79 2.49, Mo85 2.56, Mo74 2.84, Mo88 2.90, Cl121 2.51", "Cl120": "Mo86 2.48, Mo81 2.55, Mo85 2.70"}, "bader_charges_e": {"Mo85": 0.21, "Mo117": 1.01, "Cl120": -0.65}, "work_function_eV": 3.83, "dipole_e_Å": 0.86}], "positions_Å": {"the products on the surface": "Mo74 0.83 5.42 12.76; Mo78 -1.47 7.51 12.69; Mo79 -1.99 4.82 12.56; Mo81 2.71 0.54 12.60; Mo85 0.42 2.68 12.61; Mo86 0.00 -0.06 12.62; Mo88 -2.34 2.11 12.84; Mo117 -0.79 3.88 14.52; O118 -1.92 2.43 14.77; O119 -0.91 5.94 13.95; Cl120 1.15 0.97 14.56; Cl121 1.38 4.88 15.29"}}, {"sort": "the reaction of a pose as DFT relaxed it", "equation": "MoO₂Cl₂ → its products* (Mo–Cl parted)", "outcome": "A pose that the learned potential had reached from the gas, with springs keeping the precursor whole, reacted as DFT relaxed it. No barrier before that pose was searched for.", "values": [{"quantity": "reaction energy with all the products on the surface, from the layer and the gas apart", "eV": {"r²SCAN+rVV10": -5.67, "optB88-vdW": -5.03, "rev-vdW-DF2": -5.09}, "agreement": "The slab's 3 methods with dispersion agree on the sign, and span 0.64 eV, or 11% of r²SCAN+rVV10's value."}], "states": [{"state": "the products on the surface", "energy_eV": -5.67, "height_of_its_Mo_above_the_undisturbed_layer's_highest_heavy_atom_Å": -2.8, "bonded_neighbours_Å": {"Mo117": "O118 1.99, O119 2.14, Mo82 2.42, Mo78 2.60, Mo77 2.61, Mo83 3.16, Cl121 2.54, Cl120 2.72"}, "bader_charges_e": {"Mo117": 0.96}, "work_function_eV": 3.66, "dipole_e_Å": 1.01}]}], "not_searched": ["No further reaction was searched, since in the learned potential the precursor reacts freely with the face itself."], "rates": {"celsius": [250, 400, 550], "gas_pressure_Pa": 10, "log10_collisions_with_a_site_per_second": [4.2, 4.2, 4.1], "reactions": [{"equation": "MoO₂Cl₂ → MoO₂Cl* + Cl*", "note": "No barrier was found on the path to its product, so its rate is an upper limit.", "vibrations": "from the clean face", "log10_chance_that_a_colliding_molecule_reacts_before_it_leaves": {"r²SCAN+rVV10": [0.0, 0.0, 0.0], "rev-vdW-DF2": [0.0, 0.0, 0.0], "optB88-vdW": [0.0, 0.0, 0.0], "spread": [0.0, 0.0, 0.0]}, "log10_rate_per_site_per_second_if_it_were_the_only_reaction": {"r²SCAN+rVV10": [4.2, 4.2, 4.1], "rev-vdW-DF2": [4.2, 4.2, 4.1], "optB88-vdW": [4.2, 4.2, 4.1], "spread": [0.0, 0.0, 0.0]}}, {"equation": "MoO₂Cl₂ → its products* (Mo–Cl parted)", "note": "No barrier was found on the path to its product, so its rate is an upper limit.", "vibrations": "estimated", "log10_rate_per_site_per_second_if_it_were_the_only_reaction": {"r²SCAN+rVV10": [4.2, 4.2, 4.1], "rev-vdW-DF2": [4.2, 4.2, 4.1], "optB88-vdW": [4.2, 4.2, 4.1], "spread": [0.0, 0.0, 0.0]}}]}}, "run_times": ["annealing of the layer with the learned potential PET-MAD and D3(BJ), 2 runs (116 to 144 atoms): 331 to 407 s each on 16 vCPUs (AMD EPYC).", "search for the precursor's poses on the layer with the learned potential PET-MAD and D3(BJ), 2 runs (121 to 149 atoms): 551 to 696 s each on 16 vCPUs (AMD EPYC).", "search for the precursor's reaction in the layer with the learned potential PET-MAD and D3(BJ), 2 runs (121 to 149 atoms): 2,396 to 4,294 s each on 16 vCPUs (AMD EPYC).", "r²SCAN+rVV10 relaxation of a molecule in the DFT code, with the learned potential PET-MAD choosing the steps (5 atoms): 22 s on 8 vCPUs (AMD EPYC).", "r²SCAN+rVV10 single point of a molecule in the DFT code, with a search for lower electronic states (5 atoms): 33 s on 8 vCPUs (AMD EPYC).", "r²SCAN+rVV10 relaxation, with the learned potential PET-MAD choosing the steps, 10 runs (116 to 149 atoms): 87 to 964 s each on 16 vCPUs (AMD EPYC, Intel Xeon).", "anneals by molecular dynamics, and relaxations with a learned potential, and not DFT, 2 runs (149 atoms): 46 to 188 s each on one shared H100.", "r²SCAN+rVV10 single point, with a search for lower electronic states, 8 runs (116 to 149 atoms): 1,204 to 2,158 s each on 16 vCPUs (AMD EPYC, Intel Xeon).", "r²SCAN+rVV10 relaxation, with the learned potential PET-MAD choosing the steps (149 atoms): 609 s on 32 vCPUs (AMD EPYC).", "r²SCAN+rVV10 single point, with a search for lower electronic states (149 atoms): 811 s on 32 vCPUs (AMD EPYC).", "r²SCAN+rVV10 search for a saddle in the DFT code, with the learned potential PET-MAD choosing the steps, 2 runs (149 atoms): 1,697 to 1,802 s each on 16 vCPUs (AMD EPYC).", "rev-vdW-DF2 single point, with a search for lower electronic states, 7 runs (116 to 149 atoms): 676 to 883 s each on 16 vCPUs (AMD EPYC, Intel Xeon).", "optB88-vdW single point, with a search for lower electronic states, 7 runs (116 to 149 atoms): 657 to 1,076 s each on 16 vCPUs (AMD EPYC, Intel Xeon).", "rev-vdW-DF2 single point of a molecule in the DFT code, with a search for lower electronic states (5 atoms): 16 s on 8 vCPUs (AMD EPYC).", "optB88-vdW single point of a molecule in the DFT code, with a search for lower electronic states (5 atoms): 15 s on 8 vCPUs (AMD EPYC).", "rev-vdW-DF2 single point, with a search for lower electronic states (149 atoms): 554 s on 32 vCPUs (AMD EPYC).", "optB88-vdW single point, with a search for lower electronic states (149 atoms): 498 s on 32 vCPUs (AMD EPYC)."]}